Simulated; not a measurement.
{"formula": "USbS4", "space_group": "P2/m", "property": "magnetic ordering temperature, exchange couplings and magnons", "method": {"name": "r²SCAN+rVV10 fit to collinear orders' energies, with a classical Monte Carlo", "program": "The DFT code and UppASD 6.0.2", "known_error": "Our tests had too few crystals with such spins to give its error."}, "notes": ["The couplings are from the energies of collinear orders, with the relaxed crystal held. 18 runs were made, in cells of up to 24 atoms. The k-meshes have 30 to 72 points.", "The Curie–Weiss temperature is much rougher than an ordering temperature, and can have the wrong sign where couplings compete.", "With the same couplings, quantum spins S would have mean-field and Curie–Weiss temperatures (S + 1)/S times as large as these classical ones.", "The remaining notes are on the crystal's structure and ground state.", "A partly filled 5f shell has several states in r²SCAN, and a calculation can end in one that is up to 0.1 eV per atom above the lowest, with another gap and another ranking of the magnetic orders.", "The ground state's moments on uranium are the spins alone, without the orbital moments that spin–orbit coupling brings. The real moments on uranium, and their order, may be quite different, or they may vanish.", "r²SCAN puts the filled 5f levels of uranium too high and the empty ones too low, so the real gap may be much wider than r²SCAN's.", "With spin–orbit coupling a gap in r²SCAN+rVV10 is usually too narrow, so it needn't be nearer the real one than the gap without.", "r²SCAN+rVV10 can choose the wrong magnetic order, or give one to a crystal that really has none."], "caution": "Some of these results are doubtful; see the notes after them.", "values": {"neel_temperature_K": null}, "structure": {"cell": {"a": 5.767, "b": 3.973, "c": 6.85, "beta": 90.55}, "sites": [["U", "1a", 0, 0, 0], ["Sb", "1f", 0, 0.5, 0.5], ["S", "2m", 0.2433, 0, 0.3187], ["S", "2n", 0.241, 0.5, 0.8435]], "relaxed_in": "r²SCAN+rVV10", "starting_structure": "a calculated one from the Alexandria database"}, "ground_state": {"method": "r²SCAN+rVV10", "program": "dft", "energy_above_hull_meV_per_atom": 75, "magnetic_order": "antiferromagnetic"}, "notes_on_the_results": {"notes": ["The fit is too poor for any of the figures below to be given as a value. Such a misfit comes from couplings of more than two spins, from orbitals that are filled differently in different orders, or from longer couplings than could be fitted.", "They are fitted to E = −Σ J e·e over pairs of unit vectors, so a positive J favours parallel spins. There are 6 couplings, out to 7.9 Å, which take in those of longer bonds. Of the couplings, 4 are too small to tell from none, and taken as none. The fit misses the energies by 0.47 meV per spin, where those energies span 7.7 meV per spin. The spins are U 1.0 μB, by the orders' net moments. Spin–orbit coupling is left out, and the functional describes the f moments of U badly, so what follows may be far from the truth.", "The chief couplings in meV, each with the first atom's number of such neighbours and how their spins lie: U–U −2.86 (2 at 3.97 Å, opposed), −0.68 (2 at 6.85 Å, opposed).", "All of one atom's couplings add up to: U +7.08 meV. In such a sum each counts as positive where it favours this order. In the model, parallel spins lie 7.1 meV per spin above this order, with the structure held.", "In the model this order is stable against every small turn, so no spiral, canting or other order lies lower.", "In a classical Monte Carlo (UppASD) it orders at 9.7 K, against 27 K in mean field. In one direction its order has next to no stiffness, since its layers or chains are hardly coupled or since couplings cancel, and a lone layer or chain of such spins never quite orders. So the Monte Carlo's figure is only an estimate: the temperature at which the order spreads across the finite sample that was simulated, or across one of its layers. Whether and where the real crystal orders would depend on its anisotropy and on quantum fluctuations, which are left out. The Curie–Weiss temperature is −27 K for these classical spins.", "Magnons, by UppASD's linear spin-wave theory without anisotropy: their band is 14 meV wide, and long waves travel at 7.7 km/s in the fastest direction. The long waves' speed in the slowest direction couldn't be settled."]}, "run_times": {"this_property": ["r²SCAN+rVV10 single point, 18 runs (spin-polarised): from 5 s (12 atoms, 60 k-points) to 26 s (24 atoms, 36 k-points) on 16 vCPUs, summing to 3.6 min.", "UppASD, classical Heisenberg Monte Carlo temperature scan with the model's ground state and spin waves (2 spins and 4 couplings per cell, supercells of some thousands of spins): 31 s on 16 vCPUs (AMD EPYC).", "Together these used 66 vCPU-minutes."]}}